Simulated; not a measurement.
{"fragment": "CC(O)O", "formula": "C2O2", "face": "Pt(111)", "about": "Part of a network of reactions for the thermal atomic layer deposition of Pt on itself. The slab was cut from the crystal at rev-vdW-DF2's lattice (a = 3.954 Å), and is 6.8 Å thick, with its lowest 50% of atoms held. In rev-vdW-DF2's tests of this slab with Cl, CO and an adatom, a finer k-mesh than the energies' moved an energy of adsorption by up to 0.02 eV (1.5%), a wider cell (where the site was the same) by 0.03 eV (1.7%), and more held layers by 0.04 eV (2.7%), where the percentages are of those energies' mean size.", "method": "Plane-wave PAW DFT. rev-vdW-DF2 made the structures and vibrations, from starts that learned potentials proposed, and r²SCAN+rVV10, optB88-vdW and RPBE are single points on those structures. optB88-vdW is close kin to rev-vdW-DF2, so their agreement shows little, and RPBE has no dispersion, so it binds large fragments too weakly. A star marks what is adsorbed. Each fragment is alone in its cell on a clean face, where a film that grows is crowded and rough. Energies are electronic, with no zero-point energy unless they say so. The slab is Pt76, with its lowest 38 atoms held, in a cell of 1.29 nm² by 22.5 Å, with a dipole correction. Its k-mesh is 2×2 shifted for structures and 3×3 shifted for energies, which are extrapolated from a Gaussian smearing of 0.2 eV. Each energy had a search for lower electronic states. rev-vdW-DF2's also tested for a magnet, and the other methods have spin only where it found one. Free molecules and solids were relaxed in rev-vdW-DF2 too, in cells and meshes of their own, and each method has one cutoff for them and the slab. Atoms count as bonded within 1.22 times the sum of their covalent radii plus 0.1 Å, and hollows of different stacking aren't told apart. Wavenumbers are with the slab held still, so by the reduced mass the stretch of a bond to one of its atoms is too low, by up to about half where that atom is much the lighter.", "search": "The learned potential PET-MAD relaxed 112 starts, which were made by docking it at random sites. It then tried 64 changes to the lowest. Another learned potential relaxed 144 more starts. DFT relaxed 3 of the proposed structures.", "known_errors": ["Against 9 binding energies of H, O and small molecules on Ru, Rh and Ir, derived from measurements, the mean absolute error was 0.33 eV (29% of the mean size) in rev-vdW-DF2, 0.49 (43%) in r²SCAN+rVV10, 0.33 (29%) in optB88-vdW and 0.29 (25%) in RPBE. In rev-vdW-DF2, all of them were too strong. RPBE's error is mostly that of NH₃ and two alkanes, which it binds too weakly or not at all. In rev-vdW-DF2, 7 differences between them of over 0.2 eV (0.61 on average) were 25% off, and 100% had the right sign. So rev-vdW-DF2 missed our pass mark (0.2 eV and 25%, with differences under 50% off and 85% right in sign). Trends between faces are barely tested. No measured case had a halogen, a precursor or a large ligand, or was on Mo or a compound.", "No measured case had B, Si, P, a bare cluster or a C–C scission, and the error in an energy of formation grows with each atom.", "A random 75 early fragments were searched again, about three times as hard and from another seed. In rev-vdW-DF2 that found a state over 0.1 eV lower (3% of a mean formation energy) in 6 of them, by at most 0.8 eV. The larger ones among them had had about 50 to 65 starts on PET-MAD, where later ones have 112."], "first_starts_that_became_something_else_on_PET-MAD": {"cyclo[C(O)CO]*": 3, "2 CO*": 1, "CO2* + C*": 1}, "formation_energy_eV": {"reaction": "2 CH4(g) + 2 H2O(g) → CC(O)O* + 6 H2(g)", "rev-vdW-DF2": 3.96, "r²SCAN+rVV10": 4.2, "optB88-vdW": 3.92, "RPBE": 4.93, "range": "1.01 eV, 24% of their mean size (0.28 eV without RPBE)", "signs": "agree"}, "in_rev-vdW-DF2": {"bonded": "C to 3 Pt; O to 1 Pt", "bonds_to_the_slab_Å": {"C1–Pt(s)": [1.96, 1.96, 2.1], "O4–Pt(s)": [2.12]}, "own_bonds_Å": {"C1–C2": 1.52, "C2–O3": 1.21, "C2–O4": 1.33}, "bader_charge_e": -0.58, "bader_charges_e": {"C1": -0.25, "C2": 1.65, "O3": -1.07, "O4": -0.91}, "work_function_eV": {"clean": 5.95, "with_it": 6.61}, "d_band_centre_of_the_bonded_atoms_when_clean_eV": -2.18, "largest_move_of_a_slab_atom_Å": 0.25, "wavenumbers_cm-1": "72 127 138 271 331 509 537 668 727 934 1095 1715", "poses_and_their_eV_above_it_on_the_structures_mesh": [["C to 3 Pt; O to 1 Pt", 0.0], ["C to 3 Pt; O to 1 Pt", 0.13], ["C to 3 Pt; O to 1 Pt", 0.15]], "structure_Å": "C1 0.00 0.00 1.12; C2 0.59 0.07 2.51; O3 0.02 0.01 3.58; O4 1.89 0.22 2.29; Pt(s) -0.94 1.39 0.10; Pt(s) 1.86 0.21 0.17; Pt(s) -0.59 -1.57 0.10"}, "run_times": ["a search for a fragment's poses with the learned potential PET-MAD (80 atoms): 534 s on 16 vCPUs (Intel Xeon).", "relaxations with a learned potential, and not DFT (80 atoms): 19 s on one shared H100.", "rev-vdW-DF2 relaxation of a slab, 4 runs (76 to 80 atoms): 85 to 236 s each on 16 vCPUs (AMD EPYC, Intel Xeon).", "rev-vdW-DF2 single point on a slab, with a search for lower electronic states, 3 runs (76 to 80 atoms): 46 to 2,404 s each on 16 vCPUs (AMD EPYC, Intel Xeon).", "r²SCAN+rVV10 single point on a slab, with a search for lower electronic states, 2 runs (76 to 80 atoms): 208 to 422 s each on 16 vCPUs (AMD EPYC, Intel Xeon).", "optB88-vdW single point on a slab, with a search for lower electronic states, 2 runs (76 to 80 atoms): 71 to 125 s each on 16 vCPUs (AMD EPYC).", "RPBE single point on a slab, with a search for lower electronic states, 2 runs (76 to 80 atoms): 78 to 145 s each on 16 vCPUs (AMD EPYC, Intel Xeon).", "rev-vdW-DF2 force constants of an adsorbate by finite differences in the DFT code (80 atoms): 1,754 s on 16 vCPUs (Intel Xeon)."]}